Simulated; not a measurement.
{"formula": "CsKBiF6", "space_group": "P-31c", "property": "relaxed structure and formation energy", "method": {"name": "r²SCAN", "program": "dft", "known_error": "On oxides and halides in our tests, it missed measured formation enthalpies by 0.07 eV per atom and volumes by 1% on average. Its competing phases and elements may have used any of our builds. Put on one zero, their energies agreed within 0.13 meV per atom in nine of ten, but about one magnetic run in fifty ended in another state."}, "notes": ["A learned potential took the relaxation's first steps, and DFT finished it. No distortion of lower symmetry was looked for, except any that an order of spins or orbitals brings, so the crystal may be unstable against one.", "The values with spin–orbit coupling rest on a further run, with no atom moved and the spins started along c. All the others leave it out. In our tests on four compounds of Pb, formation energies lay 0.12 eV per atom below measured enthalpies on average without the coupling, and 0.03 below with it.", "Without spin–orbit coupling, which lowers free atoms of Tl, Pb, Bi and Po, the cohesive energy is too high.", "The formation energy is relative to bcc Cs, bcc K, rhombohedral Bi and F₂ molecules.", "Our list of phases has no other structure of this formula, so none was compared.", "Its gap is called direct or indirect in the zone of the magnetic cell, which is twice as large as the crystal's primitive cell and folds its bands.", "r²SCAN can choose the wrong magnetic order, or give one to a crystal that really has none."], "caution": "Some of these results are doubtful; see the notes after them.", "values": {"formation_energy_eV_per_atom": -2.609, "energy_above_hull_meV_per_atom": 76, "cohesive_energy_eV_per_atom": 3.62, "band_gap_eV": 0.68, "gap_is_direct": false, "least_direct_gap_eV": 0.7, "density_g_per_cm3": 3.76, "volume_Å3_per_atom": 24.32, "magnetic_order": "antiferromagnetic", "kind_of_order_is_decided_in_this_method": true, "net_moment_μB_per_formula_unit": 0.0, "formation_energy_with_spin_orbit_eV_per_atom": -2.547, "band_gap_with_spin_orbit_eV": 0.68, "dimensions_of_bonding": 3, "is_polar": false, "nearest_neighbours_Å": {"Bi–F": 2.14, "K–F": 2.66, "Cs–F": 3.03}, "neighbours": {"Cs": "6 F at 3.03 Å [CsF₆ octahedron]", "K": "6 F at 2.66 Å", "Bi": "6 F at 2.14 Å [BiF₆ octahedron, angles 85 to 92°]", "F": "1 Bi at 2.14 Å, 1 K at 2.66 Å and 1 Cs at 3.03 Å"}, "shortest_distances_of_other_pairs_Å": {"K–Bi": 3.81}, "lowest_mixture_of_other_formulas": [{"formula": "Cs3BiF8", "space_group": "P6_3mc", "share_of_atoms": 0.444, "formation_energy_eV_per_atom": -2.629, "structure_is_from": "Alexandria"}, {"formula": "KBiF4", "space_group": "Pnma", "share_of_atoms": 0.222, "formation_energy_eV_per_atom": -2.795, "structure_is_by_analogy": true}, {"formula": "K2BiF7", "space_group": "P2_1/c", "share_of_atoms": 0.185, "formation_energy_eV_per_atom": -2.562, "structure_is_by_analogy": true}, {"formula": "K2BiF5", "space_group": "Pnma", "share_of_atoms": 0.148, "formation_energy_eV_per_atom": -2.842, "structure_is_from": "the Materials Project"}], "energy_above_that_mixture_meV_per_atom": 76}, "structure": {"cell": {"a": 6.599, "c": 11.608}, "sites": [["Cs", "2b", 0, 0, 0], ["K", "2c", "1/3", "2/3", 0.25], ["Bi", "2d", "2/3", "1/3", 0.25], ["F", "12i", 0.0575, 0.4032, 0.6479]], "relaxed_in": "r²SCAN", "before_relaxation": {"source": "a calculated one from the Alexandria database", "space_group": "P-31c", "cell": {"a": 6.78, "c": 10.966}, "sites": [["Cs", "2b", 0, 0, 0], ["K", "2c", "1/3", "2/3", 0.25], ["Bi", "2d", "2/3", "1/3", 0.25], ["F", "12i", 0.0584, 0.4047, 0.6421]]}}, "notes_on_the_results": {"notes": ["The hull is built from a list of measured and predicted phases of these elements, in the same method. Most of those were relaxed by a learned potential and then loosely by DFT, which in a few left the potential's cell as it was. Unlike the crystal, the competing phases and elements weren't searched for opposed orders of spins that no one atom holds, which could lower some of them.", "Each spin is spread over several atoms or lies between them. The spin density's absolute value adds up to 1.11 μB per formula unit, and the moments within atomic spheres, without their signs, to 0.87. The state that counts as parallel spins has a net moment of 1.00 μB per formula unit.", "Spin–orbit coupling changes the gap by at most a third, and on average narrows the direct gaps by under a third of the least one, so the bands are taken not to be inverted by it. Its band edges weren't searched for again with spin–orbit coupling, so its gap with that may be too wide.", "Where a spin is spread over several atoms, as here, the gap in r²SCAN was typically about half of HSE06's in our tests.", "By the formula's charges, its Bi has a partly filled s shell, so in the real crystal those ions may split into two valences, and have no moments. In our tests the lowest forms of BaBiO₃, SrBiO₃ and BiO₂ had two Bi sites and no moments."]}, "run_times": {"relaxation_and_ground_state": ["The learned potential PET-MAD, first guess at the structure, which DFT may not use (18 atoms): 17 s on 4 vCPUs (AMD EPYC).", "r²SCAN single point, 5 runs (18 atoms): from 12 s (4×4×4 k-mesh, spin-polarised, light settings) to 25 s (32 k-points, spin-polarised) on 4 vCPUs (Intel Xeon), summing to 87 s.", "r²SCAN single point, 5 runs: from 9 s (36 atoms, 32 k-points, spin-polarised, light settings) to 22 s (36 atoms, 24 k-points, spin-polarised, light settings) on 16 vCPUs (Intel Xeon), summing to 72 s.", "r²SCAN relaxation (18 atoms, 48 k-points, spin-polarised, 8 steps): 25 s on 16 vCPUs (Intel Xeon).", "r²SCAN single point, 16 runs (spin-polarised): from 9 s (18 atoms, 18 k-points, light settings) to 5.1 min (36 atoms, 72 k-points) on 4 vCPUs (Intel Xeon), summing to 27 min.", "r²SCAN single point (36 atoms, 72 k-points, spin-polarised): 2.1 min on 16 vCPUs (Intel Xeon).", "r²SCAN single point with band energies, 2 runs (36 atoms, 72 k-points, spin-polarised): 51 s (bands at 10 k-points) and 99 s (bands at 48 k-points) on 16 vCPUs (Intel Xeon).", "r²SCAN single point with band energies (36 atoms, 16 k-points, bands at 10 k-points, spin-polarised): 1.9 min on 4 vCPUs (Intel Xeon).", "r²SCAN+SOC single point with band energies (36 atoms, 16 k-points, bands at 10 k-points): 24 min on 16 vCPUs (Intel Xeon).", "Together these used 10 vCPU-hours."]}}